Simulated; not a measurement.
{"formula": "LaZn3N3", "space_group": "P6_3/mmc", "property": "electric field gradients and quadrupole couplings", "method": {"name": "r²SCAN", "program": "dft", "known_error": "In our tests on 74 crystals, 83 quadrupole couplings of various elements lay typically 10% from the measured ones, and within 25% four times in five, though small ones can be far off."}, "notes": ["The gradients are for atoms at rest. Vzz is the tensor's principal value of largest size. A coupling is the size of eQVzz/h, for the isotope's tabulated quadrupole moment Q (Stone, IAEA, INDC(NDS)-0833, 2021). A site's number counts its element's sites in the structure's order."], "values": {"sites": {"La": {"Vzz_1e21_V_per_m2": -8.42, "asymmetry": 0.0, "isotope": "139La", "quadrupole_coupling_size_MHz": 41.9, "highest_NQR_line_MHz": 8.99}, "Zn1": {"Vzz_1e21_V_per_m2": 15.6, "asymmetry": 0.0, "isotope": "67Zn", "quadrupole_coupling_size_MHz": 46.1, "highest_NQR_line_MHz": 13.8}, "Zn2": {"Vzz_1e21_V_per_m2": -4.02, "asymmetry": 0.0, "isotope": "67Zn", "quadrupole_coupling_size_MHz": 11.9, "highest_NQR_line_MHz": 3.56}, "N1": {"Vzz_1e21_V_per_m2": 2.11, "asymmetry": 0.0, "Vzz_axis": "along c (towards a neighbouring Zn)", "isotope": "14N", "quadrupole_coupling_size_MHz": 1.04, "highest_NQR_line_MHz": 0.782}, "N2": {"Vzz_1e21_V_per_m2": -0.97, "asymmetry": 0.0, "Vzz_axis": "along c", "isotope": "14N", "quadrupole_coupling_size_MHz": 0.479, "highest_NQR_line_MHz": 0.359}}}, "structure": {"cell": {"a": 3.494, "c": 17.623}, "sites": [["La", "2a", 0, 0, 0], ["Zn", "2c", "1/3", "2/3", 0.25], ["Zn", "4f", "1/3", "2/3", 0.6367], ["N", "2d", "1/3", "2/3", 0.75], ["N", "4f", "1/3", "2/3", 0.0876]], "relaxed_in": "r²SCAN", "starting_structure": "a guess, made by putting other elements into a structure that a learned potential had relaxed, and scaling its cell"}, "ground_state": {"method": "r²SCAN", "program": "dft", "energy_above_hull_meV_per_atom": 14, "magnetic_order": "none"}, "notes_on_the_results": {"notes": ["By Löwdin's projections, N1's p orbital along the axis of Vzz holds 1.58 electrons, and the two across it 1.66 each on average; N2's p orbital along the axis of Vzz holds 1.50 electrons, and the two across it 1.47 each on average. These counts move charge from anions to cations, so they compare only between sites with like neighbours, and to about 0.03 electron. In our tests an imbalance of under 0.2 electron followed the gradient poorly.", "The remaining notes are on the crystal's structure and ground state.", "At its size, the gap in r²SCAN is typically 20 to 40% too narrow, by our tests, and can be under half the real one."]}, "run_times": {"this_property": ["r²SCAN single point with electric field gradients (14 atoms, 363 k-points): 13 s on 4 vCPUs (AMD EPYC).", "r²SCAN single point (14 atoms, 363 k-points): 18 s on 4 vCPUs (AMD EPYC).", "Together these used 2.1 vCPU-minutes."]}}